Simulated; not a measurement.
{"material": "amorphous SiO₂/largely crystalline HfO₂ with an oxide layer of Ge, at 3.6×10¹⁴ cations/cm²", "family": "thinner and thicker dipole layers between amorphous silica and largely crystalline hafnia", "design": {"dopant": "Ge", "codopant": null, "share": 50, "cations": 4}, "added_cations_1e14_per_cm2": {"Ge": 3.63}, "method": "Learned potentials made this structure. NEP89 quenched the two films, and PET-MAD relaxed them, and then, with every mass set to 25 u, melted the middle of the stack at 5000 K, held it at 3200 K for 4.5 ps, cooled it to 1400 K in 9 ps and then to 100 K, and relaxed it. r²SCAN at 500 eV (PAW, Γ point, dipole correction) then relaxed it for up to 12 steps, towards 0.12 eV/Å. Atoms tagged 0 stayed where the potentials put them, and those tagged 2 moved as one body. The undoped stacks' and crystalline oxides' values were calculated beforehand in the DFT code, with the same PAW files. A threshold shift is the vacuum step of a blank, which is the same stack with a layer of HfO₂, less this stack's. The blank's layer has as many cations as this one. What HSE06 adds to the blank is taken from a blank with eight. No cell was tested for whether bonds still join the silica to the hafnia.", "check_against_measurements": "At this dose the method failed its check. With La, Al and Y, mean shifts from the blank were 0.165 V off, where predicting no shift gives 0.166, though the three came out in the measured order. From the stack with no layer, which wasn't the check's zero, they were 0.05 V off. The measured values were interpolated or scaled from other doses, and the other elements and quantities are unchecked at this one. No measured shift was compared for Ge.", "limits": "There is no silicon channel, gate metal or fixed charge, and the layer was put at the interface by hand. The potentials have no explicit long-range electrostatics. PET-MAD's energies favour large dipoles more than r²SCAN's do, so it probably exaggerates differences between layers. The slab's free faces can set its gap. The melt's height is fixed by an assumed volume for each oxide, which the added thickness mostly repeats.", "note": "This is one small glass. Its step scatters from glass to glass by 0.6 to 1.2 V, depending on the layer, so only the mean of many is a prediction. A state's shares are as the DFT code divides it among the atoms, and another division would give other shares.", "zero_of_the_shifts": "The blank only adds HfO₂ to HfO₂, which should shift nothing, yet its vacuum step lies 0.21 ± 0.05 V from that of the stack with no layer, for an unknown cause. So the zero of these shifts is unsure by about that much, and those from the blank were mostly more negative than the measured ones.", "threshold_shift_of_all_cells_V": {"mean": 0.013, "standard_error": 0.075, "cells": 125, "mean_from_the_stack_with_no_layer": 0.232}, "r2SCAN": {"vacuum_step_hafnia_less_silica_eV": -2.125, "slab_gap_eV": 3.664, "highest_filled_state_shares": {"O": 0.95, "Si": 0.0, "Hf": 0.04, "Ge": 0.01}, "lowest_empty_state_shares": {"O": 0.45, "Si": 0.0, "Hf": 0.44, "Ge": 0.12}, "threshold_shift_V": 0.392, "largest_force_left_eV_per_angstrom": 0.081, "dopants": {"Ge": {"effective_coordination_number": 3.94, "oxygen_bond_angstrom": 1.749, "share_of_its_oxygens_on_Si": 0.27, "share_of_its_oxygens_on_Hf": 0.67}}, "Si_O_Si_bridges": 43, "oxygens_on_one_Si": 10, "O_O_bonds": 0}, "structure_from_the_learned_potentials": {"cell_angstrom": [10.5, 10.5, 28.0], "elements": "O O O O Si O O Si Si Si O O Si O O O O Si Si O O O O O Si Si O Si O O O O O Si Si Si O Si Si Si Si O O O O O O Si O O O O O O O O O O Si Si Si O O Si O O Si O O O Si O O O O O Hf O O Hf O O O O Hf O O O O O O O Hf O Hf O Hf O O Hf O O Hf Hf Hf Hf O Hf Hf O O Hf O O Hf O O O O O O Hf Hf O Hf O O O O O Hf Hf Hf O O Hf O Hf O O Hf O O O O O O O O O O Ge Ge O Ge Ge", "tags": "101101000001100010010001011001010111111110001101100101011110111010010001211112222122122111112211122211121112211212122121211121121212222212211222111111111111", "positions_angstrom": [[2.479, 6.927, 10.202], [8.428, 9.501, 7.47], [1.314, 2.655, 9.576], [1.71, 2.818, 16.502], [6.46, 1.243, 5.993], [5.004, 7.673, 10.297], [7.334, 5.438, 5.71], [0.918, 10.482, 6.508], [5.293, 10.36, 8.238], [8.407, 6.592, 6.169], [3.147, 2.494, 6.076], [1.55, 6.357, 13.532], [6.467, 7.933, 10.947], [2.041, 4.934, 6.047], [6.105, 4.55, 7.96], [6.341, 0.931, 7.586], [5.202, 10.448, 9.83], [0.314, 2.493, 8.32], [7.405, 8.448, 8.165], [1.751, 9.848, 10.19], [0.814, 1.424, 7.23], [8.409, 8.034, 5.338], [5.873, 8.886, 7.777], [4.535, 5.174, 10.159], [0.693, 5.272, 6.914], [5.195, 10.363, 11.459], [6.606, 5.293, 14.044], [3.574, 0.929, 6.122], [9.287, 2.164, 8.713], [5.423, 2.829, 9.806], [3.861, 0.274, 7.597], [3.74, 9.825, 11.949], [2.281, 0.068, 5.61], [0.472, 9.428, 9.29], [3.164, 6.437, 13.781], [0.492, 10.427, 14.21], [6.925, 6.561, 11.668], [0.974, 6.609, 9.691], [9.134, 1.328, 10.108], [7.221, 5.237, 12.547], [2.244, 10.337, 11.644], [7.872, 6.982, 7.661], [10.147, 10.115, 5.559], [5.003, 0.852, 5.324], [5.536, 1.368, 11.984], [0.059, 7.94, 9.695], [0.218, 3.897, 7.579], [6.364, 2.444, 11.076], [2.331, 1.433, 11.604], [9.927, 5.966, 6.143], [1.153, 6.205, 8.142], [1.418, 9.752, 15.368], [7.592, 0.254, 5.333], [1.181, 9.952, 12.809], [3.555, 4.084, 8.087], [7.629, 1.532, 10.596], [9.548, 2.304, 16.8], [6.869, 3.83, 11.794], [1.148, 2.422, 11.178], [6.264, 4.364, 6.328], [3.936, 6.548, 10.744], [9.712, 10.36, 9.734], [0.245, 5.628, 10.732], [4.898, 4.13, 9.001], [10.101, 1.889, 11.306], [6.743, 2.852, 5.879], [3.355, 4.049, 6.462], [8.144, 7.522, 15.061], [0.94, 9.397, 7.712], [4.732, 4.597, 5.773], [8.635, 9.6, 5.861], [7.494, 8.376, 9.778], [4.536, 9.527, 20.861], [5.965, 2.586, 14.679], [6.799, 10.155, 15.152], [7.303, 4.752, 16.423], [5.541, 1.066, 15.77], [7.305, 0.781, 22.621], [2.007, 9.526, 20.655], [0.765, 2.528, 22.243], [7.304, 7.784, 22.632], [9.556, 6.048, 17.024], [7.304, 4.276, 22.627], [4.861, 4.282, 22.669], [5.162, 2.408, 18.619], [4.861, 7.776, 22.672], [4.54, 2.53, 20.856], [6.894, 2.335, 17.541], [0.978, 0.503, 18.376], [4.029, 0.293, 14.747], [3.31, 3.94, 18.989], [0.883, 8.298, 18.353], [6.01, 2.528, 22.25], [9.783, 9.527, 20.864], [5.344, 4.335, 15.395], [3.91, 6.429, 12.34], [8.614, 5.625, 15.257], [4.863, 0.78, 22.672], [7.256, 6.036, 20.672], [6.008, 9.527, 22.253], [0.567, 4.096, 18.82], [1.348, 3.623, 12.199], [9.955, 9.65, 18.484], [0.759, 6.028, 22.246], [1.773, 2.6, 18.467], [2.569, 9.56, 18.493], [8.725, 8.089, 19.12], [3.422, 7.778, 21.141], [6.004, 6.029, 22.253], [2.125, 5.971, 17.476], [3.741, 5.151, 14.568], [8.669, 7.78, 21.154], [3.573, 9.237, 16.893], [7.254, 9.529, 20.668], [6.978, 5.567, 18.264], [4.539, 6.03, 20.853], [10.117, 4.282, 22.674], [8.805, 5.382, 12.999], [2.058, 7.781, 22.619], [6.193, 7.461, 18.423], [9.785, 6.032, 20.86], [0.441, 6.034, 18.399], [3.841, 5.909, 18.381], [8.459, 4.124, 18.965], [3.425, 4.279, 21.138], [5.696, 4.38, 19.059], [4.509, 2.695, 16.81], [2.011, 2.53, 20.655], [8.726, 0.87, 19.028], [2.058, 4.275, 22.612], [6.908, 9.24, 18.546], [3.426, 0.778, 21.138], [8.672, 4.28, 21.153], [10.118, 0.78, 22.672], [9.787, 2.532, 20.86], [0.763, 9.526, 22.245], [3.469, 7.8, 19.108], [8.675, 0.779, 21.15], [2.058, 0.776, 22.609], [8.505, 9.521, 17.063], [0.307, 5.162, 12.653], [2.009, 6.034, 20.659], [10.116, 7.776, 22.676], [7.26, 2.534, 20.666], [0.375, 1.54, 14.366], [5.738, 0.231, 18.015], [3.503, 7.867, 14.473], [6.287, 9.234, 11.92], [3.416, 1.021, 19.018], [5.094, 5.698, 16.939], [9.513, 9.802, 14.3], [3.148, 9.383, 15.222], [8.481, 2.506, 18.163], [10.219, 4.271, 14.767], [8.218, 9.226, 15.294], [0.25, 2.799, 15.585]]}, "structure_after_r2SCAN": {"cell_angstrom": [10.5, 10.5, 28.0], "elements": "O O O O Si O O Si Si Si O O Si O O O O Si Si O O O O O Si Si O Si O O O O O Si Si Si O Si Si Si Si O O O O O O Si O O O O O O O O O O Si Si Si O O Si O O Si O O O Si O O O O O Hf O O Hf O O O O Hf O O O O O O O Hf O Hf O Hf O O Hf O O Hf Hf Hf Hf O Hf Hf O O Hf O O Hf O O O O O O Hf Hf O Hf O O O O O Hf Hf Hf O O Hf O Hf O O Hf O O O O O O O O O O Ge Ge O Ge Ge", "tags": "101101000001100010010001011001010111111110001101100101011110111010010001211112222122122111112211122211121112211212122121211121121212222212211222111111111111", "positions_angstrom": [[2.494, 6.922, 10.196], [8.428, 9.501, 7.47], [1.317, 2.633, 9.579], [1.666, 2.683, 16.449], [6.46, 1.243, 5.993], [5.018, 7.659, 10.295], [7.334, 5.438, 5.71], [0.918, 10.482, 6.508], [5.293, 10.36, 8.238], [8.407, 6.592, 6.169], [3.147, 2.494, 6.076], [1.571, 6.275, 13.54], [6.48, 7.916, 10.946], [2.041, 4.934, 6.047], [6.105, 4.55, 7.96], [6.341, 0.931, 7.586], [5.202, 10.436, 9.829], [0.314, 2.493, 8.32], [7.405, 8.448, 8.165], [1.781, 9.829, 10.153], [0.814, 1.424, 7.23], [8.409, 8.034, 5.338], [5.873, 8.886, 7.777], [4.548, 5.163, 10.165], [0.693, 5.272, 6.914], [5.194, 10.337, 11.452], [6.62, 5.174, 14.018], [3.574, 0.929, 6.122], [9.287, 2.164, 8.713], [5.408, 2.81, 9.788], [3.861, 0.274, 7.597], [3.743, 9.789, 11.943], [2.281, 0.068, 5.61], [0.48, 9.418, 9.283], [3.188, 6.344, 13.766], [0.455, 10.297, 14.142], [6.933, 6.542, 11.68], [0.988, 6.603, 9.69], [9.133, 1.312, 10.095], [7.231, 5.191, 12.514], [2.246, 10.289, 11.62], [7.872, 6.982, 7.661], [10.147, 10.115, 5.559], [5.003, 0.852, 5.324], [5.531, 1.346, 11.967], [0.07, 7.932, 9.709], [0.218, 3.897, 7.579], [6.36, 2.409, 11.042], [2.305, 1.385, 11.625], [9.927, 5.966, 6.143], [1.153, 6.205, 8.142], [1.37, 9.603, 15.298], [7.592, 0.254, 5.333], [1.16, 9.846, 12.747], [3.555, 4.084, 8.087], [7.621, 1.493, 10.571], [9.505, 2.14, 16.727], [6.885, 3.796, 11.746], [1.144, 2.388, 11.175], [6.264, 4.364, 6.328], [3.948, 6.537, 10.737], [9.727, 10.35, 9.731], [0.276, 5.607, 10.732], [4.898, 4.13, 9.001], [10.092, 1.878, 11.3], [6.743, 2.852, 5.879], [3.355, 4.049, 6.462], [8.157, 7.389, 15.031], [0.94, 9.397, 7.712], [4.732, 4.597, 5.773], [8.635, 9.6, 5.861], [7.504, 8.365, 9.78], [4.459, 9.386, 20.818], [5.976, 2.442, 14.672], [6.733, 9.983, 15.139], [7.297, 4.614, 16.392], [5.505, 0.934, 15.75], [7.228, 0.64, 22.578], [1.93, 9.384, 20.612], [0.688, 2.387, 22.2], [7.228, 7.642, 22.589], [9.553, 5.89, 16.986], [7.227, 4.135, 22.584], [4.784, 4.14, 22.626], [5.121, 2.276, 18.591], [4.784, 7.634, 22.629], [4.463, 2.389, 20.813], [6.852, 2.2, 17.505], [0.931, 0.354, 18.331], [3.977, 0.199, 14.721], [3.276, 3.801, 18.951], [0.825, 8.15, 18.326], [5.933, 2.387, 22.206], [9.706, 9.386, 20.821], [5.352, 4.2, 15.359], [3.926, 6.397, 12.329], [8.603, 5.484, 15.216], [4.786, 0.639, 22.629], [7.179, 5.895, 20.628], [5.931, 9.386, 22.21], [0.542, 3.945, 18.769], [1.366, 3.594, 12.192], [9.905, 9.506, 18.445], [0.682, 5.887, 22.202], [1.746, 2.45, 18.406], [2.518, 9.418, 18.452], [8.643, 7.958, 19.075], [3.345, 7.637, 21.097], [5.927, 5.888, 22.21], [2.13, 5.828, 17.437], [3.771, 5.04, 14.516], [8.592, 7.638, 21.111], [3.516, 9.142, 16.852], [7.177, 9.388, 20.624], [6.951, 5.429, 18.226], [4.462, 5.889, 20.81], [10.04, 4.141, 22.631], [8.812, 5.324, 12.963], [1.981, 7.64, 22.576], [6.108, 7.316, 18.418], [9.708, 5.89, 20.816], [0.44, 5.884, 18.344], [3.841, 5.778, 18.347], [8.42, 3.976, 18.921], [3.348, 4.138, 21.094], [5.664, 4.256, 19.022], [4.471, 2.561, 16.79], [1.934, 2.389, 20.612], [8.682, 0.741, 18.98], [1.981, 4.134, 22.569], [6.846, 9.088, 18.49], [3.35, 0.637, 21.095], [8.596, 4.139, 21.109], [10.041, 0.638, 22.629], [9.71, 2.391, 20.817], [0.686, 9.384, 22.202], [3.404, 7.664, 19.068], [8.598, 0.638, 21.106], [1.981, 0.635, 22.566], [8.471, 9.369, 17.01], [0.318, 5.117, 12.635], [1.932, 5.893, 20.616], [10.039, 7.635, 22.633], [7.183, 2.393, 20.623], [0.354, 1.409, 14.309], [5.686, 0.095, 17.992], [3.531, 7.753, 14.494], [6.29, 9.215, 11.92], [3.368, 0.886, 18.983], [5.083, 5.554, 16.902], [9.461, 9.698, 14.236], [3.109, 9.276, 15.175], [8.45, 2.367, 18.096], [10.2, 4.139, 14.72], [8.185, 9.095, 15.241], [0.215, 2.66, 15.524]]}, "run_times": ["melt and quench of 2 cells with the learned potential PET-MAD, 64 runs (156 atoms): 2,518 to 5,607 s each on 4 vCPUs (AMD EPYC, Intel Xeon).", "r²SCAN relaxation, 128 runs (156 atoms): 89 to 1,239 s each on 16 vCPUs (AMD EPYC, Intel Xeon).", "HSE06 single point, 3 runs (156 atoms): 444 to 1,556 s each on 16 vCPUs (AMD EPYC, Intel Xeon)."]}